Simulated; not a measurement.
{"material": "Au on BP(110)", "family": "semiconductors under one contact", "design": {"semiconductor": "BP", "face": "(110)", "contact": "Au"}, "name": "Au on BP(110)", "semiconductor": "BP", "semiconductor_face": "(110)", "contact": "Au", "contact_structure": "fcc", "contact_space_group": "Fm-3m", "spin": "none, so any magnetic order is left out", "terminating_element": null, "segregated_element": null, "method": "Periodic cells of alternating semiconductor and contact, each with two interfaces and its own orientation of the contact, which takes the strain. The learned potential PET-MAD chose each cell's endings and arrangement. Our DFT code then relaxed all but the semiconductor's middle in r²SCAN (PAW, 480 eV). A barrier joins r²SCAN's Fermi level to the bulk's HSE06 band edges through the electrostatic potential in that middle, with spin–orbit coupling in the valence edge. It and the interface energy are means of the cell's two interfaces. The interface energy is against the bulk semiconductor and the strained contact, whose strain energy is the learned potential's, at the chemical potentials given, and against the pure element for any added atoms. A relaxation has settled once its forces are under 0.12 eV/Å and the next step promises under 0.03 eV, or once they are under 0.35 eV/Å and two steps have gained under 0.03 eV.", "check_against_measurements": {"summary": "The calculated electron barriers were compared with 84 published values, for cleanly laid metals and a few silicides on 16 semiconductors, and their difference between two semiconductors under one contact was 0.42 eV off (root mean square), or 0.38 eV without two partly finished cases. Diamond, SiC, GaN and ZnO were then set aside, as their barriers had been 0.6 to 1.2 eV off in separate checks of changing the contact, and on the other eleven it was 0.30 eV off, against 0.58 eV for predicting none, with barriers that were 0.16 eV too low on average, and nearly 0.4 eV on ZnS, ZnTe and CdTe. The difference between two contacts on one III–V crystal was worse than predicting none, and so was that between two nitrides or other such compounds on Si or Ge. On Ge, counting a later comparison, six of the seven contacts that were calculated under 0.35 eV measure 0.49 to 0.60. The ordered alloys, InAs, GaSb, AlSb, AlP, BP, BAs, BeTe, CdSe, the polar faces of CdS, compound contacts on any of these but Si and Ge, hole barriers, interface energies and the effect of changing the face are unchecked.", "properties": {"electron barrier": {"bar": "missed, with an error in a change of 0.42 eV, against a bar of 0.40 and 1.50 for predicting no change, once two partly finished cases are counted", "least_change_taken_as_resolved": "0.45 eV"}}, "failed": {"a barrier's change between two contacts on one III–V crystal": "an error in a change of 0.22 eV, against a bar of 0.40 and 0.17 for predicting no change", "a barrier's change between two nitrides or other such compounds on Si or Ge": "an error in a change of 0.36 eV, against a bar of 0.40 and 0.26 for predicting no change"}}, "notes": ["every interface is clean and at 0 K; the search lets the outer 3 to 4 Å of each crystal mix, which for a reactive metal can take up most or all of the contact, as that may be only 11 Å thick", "the search is short and can miss the lowest arrangement, and the barriers have no image lowering or band bending", "the k-mesh is shifted to leave out the zone's centre, so states at a band's very edge aren't sampled; a negative barrier means that the Fermi level lies in the band, and its size is rough", "VASP supplied the band edges' small steps from the k-mesh to the true extrema, and the spin–orbit shift"], "electron_barrier_eV": 1.14, "hole_barrier_eV": 0.8, "hse06_band_gap_eV": 1.95, "interface_energy_J_per_m2": 1.49, "values_are": "means over the cells", "cells_without_a_result": 0, "barrier_standard_error_eV": 0.07, "barrier_standard_error_is": "from the 0.14 eV by which such a contact's cells usually scatter", "chemical_potentials_against_the_elements_eV": {"B": -0.48, "P": -0.48, "Au": 0.0}, "cells": [{"contact_face": "(111)", "contact_strains_percent": [4.0, -5.2], "area_angstrom2": 72.6, "formula": "Au60B60P60", "electron_barrier_eV": 1.14, "hole_barrier_eV": 0.8, "interface_energy_J_per_m2": 1.42, "k_mesh": [6, 2, 1], "largest_force_eV_per_angstrom": 0.024, "relaxation_settled": true, "thickest_mixed_layer_angstrom": 0.0, "contact_atoms": 60, "contact_atoms_over_3.6_angstrom_from_the_semiconductors": 40, "structure_from_the_learned_potential": {"lattice_angstrom": [[3.205, 4.532, 0.0], [-9.614, 9.064, 0.0], [-4.979, 2.107, 34.236]], "species": ["Au", "Au", "Au", "Au", "Au", "Au", "Au", "Au", "Au", "Au", "Au", "Au", "Au", "Au", "Au", "Au", "Au", "Au", "Au", "Au", "P", "P", "P", "P", "P", "B", "B", "B", "B", "B", "P", "P", "P", "P", "P", "B", "B", "B", "B", "B", "B", "P", "B", "P", "B", "P", "B", "P", "B", "P", "B", "P", "B", "P", "B", "P", "B", "P", "B", "P", "B", "P", "B", "P", "B", "P", "B", "P", "B", "P", "B", "P", "B", "P", "B", "P", "B", "P", "B", "P", "B", "P", "B", "P", "B", "P", "B", "P", "B", "P", "B", "P", "B", "P", "B", "P", "B", "P", "B", "P", "B", "P", "B", "P", "B", "P", "B", "P", "B", "P", "B", "P", "B", "P", "B", "P", "B", "P", "B", "P", "B", "B", "B", "B", "B", "P", "P", "P", "P", "P", "B", "B", "B", "B", "B", "P", "P", "P", "P", "P", "Au", "Au", "Au", "Au", "Au", "Au", "Au", "Au", "Au", "Au", "Au", "Au", "Au", "Au", "Au", "Au", "Au", "Au", "Au", "Au", "Au", "Au", "Au", "Au", "Au", "Au", "Au", "Au", "Au", "Au", "Au", "Au", "Au", "Au", "Au", "Au", "Au", "Au", "Au", "Au"], "cartesian_positions_angstrom": [[-5.423, 7.811, -13.506], [-2.54, 7.388, -13.512], [-4.152, 5.13, -13.487], [0.359, 6.983, -13.474], [-8.293, 8.301, -13.459], [-3.817, 10.075, -13.468], [-1.261, 4.729, -13.459], [1.644, 4.286, -13.437], [0.062, 2.002, -13.409], [-6.672, 10.547, -13.407], [-6.439, 8.752, -11.024], [-3.206, 8.76, -11.03], [-3.196, 4.208, -11.028], [-6.441, 13.256, -11.002], [-0.018, 4.168, -11.018], [-4.795, 6.427, -10.962], [-1.582, 6.408, -10.957], [-4.825, 10.95, -10.933], [-1.621, 1.852, -10.935], [-8.038, 10.933, -10.908], [-6.408, 7.922, -8.788], [-3.196, 7.92, -8.796], [-3.194, 3.385, -8.788], [-6.408, 12.448, -8.766], [0.004, 3.379, -8.77], [-4.803, 6.863, -8.742], [-1.595, 6.857, -8.739], [-4.805, 11.391, -8.724], [-1.598, 2.318, -8.722], [1.604, 2.322, -8.706], [-4.804, 5.654, -7.237], [-4.803, 10.181, -7.228], [-1.6, 5.653, -7.232], [1.602, 5.648, -7.221], [-8.009, 10.177, -7.217], [-3.2, 9.082, -7.212], [-6.405, 9.081, -7.205], [-3.202, 4.552, -7.21], [-0.0, 4.551, -7.201], [-0.0, 0.019, -7.195], [-4.805, 11.329, -5.612], [-6.407, 7.93, -5.615], [-1.601, 6.799, -5.614], [-3.204, 3.402, -5.616], [-4.804, 6.797, -5.616], [-3.203, 7.933, -5.618], [1.603, 2.266, -5.608], [-6.408, 12.461, -5.61], [-1.603, 2.267, -5.61], [-0.0, 3.399, -5.612], [-6.409, 9.064, -4.006], [-4.807, 10.197, -4.006], [-3.205, 4.532, -4.006], [-1.602, 5.665, -4.006], [-3.205, 9.064, -4.006], [-4.807, 5.665, -4.006], [0.0, 0.0, -4.006], [-8.012, 10.197, -4.006], [0.0, 4.532, -4.006], [1.602, 5.665, -4.006], [-4.807, 11.33, -2.403], [-6.409, 7.931, -2.403], [-1.602, 6.798, -2.403], [-3.205, 3.399, -2.403], [-4.807, 6.798, -2.403], [-3.205, 7.931, -2.403], [1.602, 2.266, -2.403], [-6.409, 12.463, -2.403], [-1.602, 2.266, -2.403], [0.0, 3.399, -2.403], [-6.409, 9.064, -0.801], [-4.807, 10.197, -0.801], [-3.205, 4.532, -0.801], [-1.602, 5.665, -0.801], [-3.205, 9.064, -0.801], [-4.807, 5.665, -0.801], [0.0, 0.0, -0.801], [-8.012, 10.197, -0.801], [0.0, 4.532, -0.801], [1.602, 5.665, -0.801], [-4.807, 11.33, 0.801], [-6.409, 7.931, 0.801], [-1.602, 6.798, 0.801], [-3.205, 3.399, 0.801], [-4.807, 6.798, 0.801], [-3.205, 7.931, 0.801], [1.602, 2.266, 0.801], [-6.409, 12.463, 0.801], [-1.602, 2.266, 0.801], [0.0, 3.399, 0.801], [-6.409, 9.064, 2.403], [-4.807, 10.197, 2.403], [-3.205, 4.532, 2.403], [-1.602, 5.665, 2.403], [-3.205, 9.064, 2.403], [-4.807, 5.665, 2.403], [0.0, 0.0, 2.403], [-8.012, 10.197, 2.403], [0.0, 4.532, 2.403], [1.602, 5.665, 2.403], [-4.807, 11.33, 4.006], [-6.409, 7.931, 4.006], [-1.602, 6.798, 4.006], [-3.205, 3.399, 4.006], [-4.807, 6.798, 4.006], [-3.205, 7.931, 4.006], [1.602, 2.266, 4.006], [-6.409, 12.463, 4.006], [-1.602, 2.266, 4.006], [0.0, 3.399, 4.006], [-6.415, 9.062, 5.611], [-4.812, 10.194, 5.612], [-3.205, 4.529, 5.613], [-1.604, 5.664, 5.615], [-3.207, 9.063, 5.61], [-4.808, 5.663, 5.61], [-0.006, -0.003, 5.615], [-8.018, 10.195, 5.617], [-0.003, 4.527, 5.616], [1.598, 5.663, 5.618], [-4.811, 6.818, 7.194], [-4.815, 11.345, 7.201], [-1.604, 6.815, 7.204], [1.594, 2.276, 7.212], [-1.607, 2.277, 7.213], [-6.416, 7.911, 7.222], [-3.206, 7.913, 7.22], [-6.419, 12.442, 7.23], [-3.206, 3.382, 7.23], [-0.007, 3.379, 7.234], [-3.205, 9.124, 8.713], [-3.205, 4.601, 8.722], [-6.418, 9.108, 8.728], [-0.012, 4.589, 8.733], [-0.015, 0.046, 8.737], [-4.814, 10.17, 8.772], [-4.808, 5.655, 8.768], [-8.023, 10.166, 8.79], [-1.605, 5.661, 8.791], [1.592, 5.644, 8.797], [-3.214, 8.724, 10.925], [-6.465, 8.658, 10.935], [-6.479, 13.18, 10.949], [-3.186, 4.221, 10.948], [-0.046, 4.153, 10.952], [-4.872, 10.986, 10.995], [-4.814, 6.509, 10.982], [-1.591, 6.556, 11.011], [-8.091, 10.979, 11.028], [-1.658, 1.954, 11.033], [-1.547, 8.423, 13.395], [-1.807, 3.526, 13.434], [-3.176, 6.18, 13.437], [1.14, 3.194, 13.472], [-0.21, 5.797, 13.465], [-4.379, 9.003, 13.473], [-6.008, 6.756, 13.469], [-0.455, 0.926, 13.492], [-5.602, 11.841, 13.495], [-7.19, 9.567, 13.509], [-7.22, 11.18, 15.927], [-8.823, 8.91, 15.92], [1.098, 4.825, 15.906], [-0.508, 2.566, 15.92], [-0.2, 7.505, 15.902], [-3.074, 7.92, 15.889], [-1.799, 5.232, 15.886], [-4.676, 5.649, 15.88], [-4.334, 10.678, 15.904], [-5.94, 8.413, 15.908], [2.417, 3.755, 18.322], [0.815, 1.491, 18.314], [-2.083, 1.949, 18.337], [-0.478, 4.213, 18.354], [-3.351, 4.652, 18.37], [-3.016, 9.621, 18.34], [-1.758, 6.922, 18.351], [-4.628, 7.357, 18.333], [-7.506, 7.816, 18.316], [-5.899, 10.082, 18.313]]}, "structure_relaxed_in_r2scan": {"lattice_angstrom": [[3.205, 4.532, 0.0], [-9.614, 9.064, 0.0], [-5.012, 2.053, 33.943]], "species": ["Au", "Au", "Au", "Au", "Au", "Au", "Au", "Au", "Au", "Au", "Au", "Au", "Au", "Au", "Au", "Au", "Au", "Au", "Au", "Au", "P", "P", "P", "P", "P", "B", "B", "B", "B", "B", "P", "P", "P", "P", "P", "B", "B", "B", "B", "B", "B", "P", "B", "P", "B", "P", "B", "P", "B", "P", "B", "P", "B", "P", "B", "P", "B", "P", "B", "P", "B", "P", "B", "P", "B", "P", "B", "P", "B", "P", "B", "P", "B", "P", "B", "P", "B", "P", "B", "P", "B", "P", "B", "P", "B", "P", "B", "P", "B", "P", "B", "P", "B", "P", "B", "P", "B", "P", "B", "P", "B", "P", "B", "P", "B", "P", "B", "P", "B", "P", "B", "P", "B", "P", "B", "P", "B", "P", "B", "P", "B", "B", "B", "B", "B", "P", "P", "P", "P", "P", "B", "B", "B", "B", "B", "P", "P", "P", "P", "P", "Au", "Au", "Au", "Au", "Au", "Au", "Au", "Au", "Au", "Au", "Au", "Au", "Au", "Au", "Au", "Au", "Au", "Au", "Au", "Au", "Au", "Au", "Au", "Au", "Au", "Au", "Au", "Au", "Au", "Au", "Au", "Au", "Au", "Au", "Au", "Au", "Au", "Au", "Au", "Au"], "cartesian_positions_angstrom": [[-5.348, 7.872, -13.424], [-2.513, 7.397, -13.449], [-4.138, 5.146, -13.426], [0.352, 6.955, -13.394], [-8.218, 8.36, -13.36], [-3.762, 10.149, -13.389], [-1.277, 4.707, -13.381], [1.657, 4.282, -13.348], [0.065, 2.006, -13.332], [-6.623, 10.627, -13.316], [-6.46, 8.66, -10.98], [-3.237, 8.667, -11.002], [-3.22, 4.119, -10.998], [-6.465, 13.156, -10.959], [-0.024, 4.097, -10.971], [-4.831, 6.349, -10.905], [-1.605, 6.335, -10.907], [-4.854, 10.876, -10.872], [-1.621, 1.786, -10.88], [-8.069, 10.847, -10.85], [-6.418, 7.913, -8.744], [-3.21, 7.914, -8.762], [-3.207, 3.38, -8.754], [-6.419, 12.438, -8.722], [-0.006, 3.376, -8.729], [-4.81, 6.861, -8.736], [-1.603, 6.858, -8.739], [-4.812, 11.392, -8.713], [-1.604, 2.324, -8.72], [1.597, 2.323, -8.701], [-4.809, 5.656, -7.226], [-4.808, 10.182, -7.215], [-1.606, 5.658, -7.224], [1.598, 5.654, -7.213], [-8.015, 10.18, -7.205], [-3.202, 9.089, -7.197], [-6.408, 9.09, -7.186], [-3.204, 4.561, -7.196], [-0.003, 4.564, -7.185], [-0.003, 0.029, -7.179], [-4.808, 11.331, -5.612], [-6.408, 7.929, -5.611], [-1.604, 6.802, -5.615], [-3.206, 3.402, -5.614], [-4.808, 6.799, -5.616], [-3.204, 7.932, -5.615], [1.6, 2.269, -5.608], [-6.409, 12.461, -5.607], [-1.605, 2.271, -5.611], [-0.001, 3.401, -5.61], [-6.409, 9.064, -4.006], [-4.807, 10.197, -4.006], [-3.205, 4.532, -4.006], [-1.602, 5.665, -4.006], [-3.205, 9.064, -4.006], [-4.807, 5.665, -4.006], [0.0, 0.0, -4.006], [-8.012, 10.197, -4.006], [0.0, 4.532, -4.006], [1.602, 5.665, -4.006], [-4.807, 11.33, -2.403], [-6.409, 7.931, -2.403], [-1.602, 6.798, -2.403], [-3.205, 3.399, -2.403], [-4.807, 6.798, -2.403], [-3.205, 7.931, -2.403], [1.602, 2.266, -2.403], [-6.409, 12.463, -2.403], [-1.602, 2.266, -2.403], [0.0, 3.399, -2.403], [-6.409, 9.064, -0.801], [-4.807, 10.197, -0.801], [-3.205, 4.532, -0.801], [-1.602, 5.665, -0.801], [-3.205, 9.064, -0.801], [-4.807, 5.665, -0.801], [0.0, 0.0, -0.801], [-8.012, 10.197, -0.801], [0.0, 4.532, -0.801], [1.602, 5.665, -0.801], [-4.807, 11.33, 0.801], [-6.409, 7.931, 0.801], [-1.602, 6.798, 0.801], [-3.205, 3.399, 0.801], [-4.807, 6.798, 0.801], [-3.205, 7.931, 0.801], [1.602, 2.266, 0.801], [-6.409, 12.463, 0.801], [-1.602, 2.266, 0.801], [0.0, 3.399, 0.801], [-6.409, 9.064, 2.403], [-4.807, 10.197, 2.403], [-3.205, 4.532, 2.403], [-1.602, 5.665, 2.403], [-3.205, 9.064, 2.403], [-4.807, 5.665, 2.403], [0.0, 0.0, 2.403], [-8.012, 10.197, 2.403], [0.0, 4.532, 2.403], [1.602, 5.665, 2.403], [-4.807, 11.33, 4.006], [-6.409, 7.931, 4.006], [-1.602, 6.798, 4.006], [-3.205, 3.399, 4.006], [-4.807, 6.798, 4.006], [-3.205, 7.931, 4.006], [1.602, 2.266, 4.006], [-6.409, 12.463, 4.006], [-1.602, 2.266, 4.006], [0.0, 3.399, 4.006], [-6.412, 9.069, 5.614], [-4.808, 10.201, 5.615], [-3.204, 4.535, 5.614], [-1.6, 5.666, 5.612], [-3.206, 9.07, 5.611], [-4.805, 5.667, 5.609], [-0.002, 0.002, 5.618], [-8.012, 10.2, 5.619], [0.0, 4.533, 5.618], [1.604, 5.666, 5.617], [-4.805, 6.834, 7.18], [-4.808, 11.36, 7.196], [-1.598, 6.828, 7.188], [1.603, 2.289, 7.206], [-1.599, 2.289, 7.2], [-6.412, 7.925, 7.222], [-3.202, 7.923, 7.213], [-6.413, 12.454, 7.231], [-3.201, 3.388, 7.221], [-0.001, 3.388, 7.231], [-3.199, 9.13, 8.716], [-3.2, 4.601, 8.722], [-6.408, 9.12, 8.741], [-0.002, 4.593, 8.742], [-0.004, 0.054, 8.753], [-4.807, 10.176, 8.751], [-4.804, 5.651, 8.725], [-8.017, 10.174, 8.773], [-1.602, 5.654, 8.747], [1.598, 5.647, 8.769], [-3.19, 8.63, 10.874], [-6.427, 8.585, 10.902], [-6.458, 13.107, 10.917], [-3.215, 4.115, 10.895], [-0.043, 4.078, 10.914], [-4.832, 10.904, 10.992], [-4.799, 6.415, 10.944], [-1.608, 6.429, 10.978], [-8.068, 10.901, 11.023], [-1.651, 1.873, 11.011], [-1.566, 8.47, 13.344], [-1.812, 3.568, 13.379], [-3.189, 6.217, 13.351], [1.116, 3.2, 13.438], [-0.201, 5.827, 13.381], [-4.427, 8.982, 13.39], [-6.064, 6.737, 13.386], [-0.463, 0.92, 13.427], [-5.657, 11.816, 13.46], [-7.229, 9.532, 13.455], [-7.233, 11.179, 15.832], [-8.838, 8.915, 15.821], [1.086, 4.852, 15.805], [-0.52, 2.586, 15.818], [-0.213, 7.524, 15.791], [-3.095, 7.918, 15.779], [-1.808, 5.255, 15.778], [-4.691, 5.648, 15.777], [-4.354, 10.648, 15.802], [-5.962, 8.384, 15.795], [2.408, 3.76, 18.157], [0.804, 1.498, 18.15], [-2.091, 1.965, 18.176], [-0.481, 4.227, 18.189], [-3.358, 4.638, 18.196], [-3.03, 9.582, 18.169], [-1.771, 6.908, 18.183], [-4.649, 7.322, 18.164], [-7.524, 7.783, 18.142], [-5.914, 10.047, 18.139]]}}, {"contact_face": "(111)", "contact_strains_percent": [5.7, -6.7], "area_angstrom2": 58.1, "formula": "Au48B48P48", "electron_barrier_eV": 1.12, "hole_barrier_eV": 0.82, "interface_energy_J_per_m2": 1.41, "k_mesh": [6, 4, 1], "largest_force_eV_per_angstrom": 0.102, "relaxation_settled": true, "thickest_mixed_layer_angstrom": 0.0, "contact_atoms": 48, "contact_atoms_over_3.6_angstrom_from_the_semiconductors": 32, "structure_from_the_learned_potential": {"lattice_angstrom": [[3.205, 4.532, 0.0], [-9.614, 4.532, 0.0], [-1.439, 2.608, 34.22]], "species": ["Au", "Au", "Au", "Au", "Au", "Au", "Au", "Au", "Au", "Au", "Au", "Au", "Au", "Au", "Au", "Au", "P", "P", "P", "P", "B", "B", "B", "B", "P", "P", "P", "P", "B", "B", "B", "B", "B", "P", "B", "P", "B", "P", "B", "P", "B", "P", "B", "P", "B", "P", "B", "P", "B", "P", "B", "P", "B", "P", "B", "P", "B", "P", "B", "P", "B", "P", "B", "P", "B", "P", "B", "P", "B", "P", "B", "P", "B", "P", "B", "P", "B", "P", "B", "P", "B", "P", "B", "P", "B", "P", "B", "P", "B", "P", "B", "P", "B", "P", "B", "P", "B", "B", "B", "B", "P", "P", "P", "P", "B", "B", "B", "B", "P", "P", "P", "P", "Au", "Au", "Au", "Au", "Au", "Au", "Au", "Au", "Au", "Au", "Au", "Au", "Au", "Au", "Au", "Au", "Au", "Au", "Au", "Au", "Au", "Au", "Au", "Au", "Au", "Au", "Au", "Au", "Au", "Au", "Au", "Au"], "cartesian_positions_angstrom": [[-5.786, 7.345, -13.507], [1.006, 3.328, -13.512], [-7.401, 5.091, -13.478], [-2.949, 6.828, -13.442], [-0.586, 1.053, -13.468], [-4.58, 4.584, -13.437], [-1.785, 3.944, -13.454], [-3.359, 1.65, -13.393], [-6.4, 8.755, -11.037], [-0.027, 4.222, -11.023], [-6.414, 4.203, -11.022], [-3.238, 4.16, -11.001], [-8.002, 6.431, -10.964], [-4.793, 6.399, -10.954], [-1.604, 1.878, -10.923], [-1.646, 6.386, -10.908], [-6.401, 7.921, -8.796], [0.003, 3.392, -8.786], [-6.403, 3.384, -8.781], [-3.203, 3.377, -8.762], [1.607, 2.333, -8.742], [-4.802, 6.855, -8.736], [-1.597, 2.327, -8.719], [-4.807, 2.319, -8.709], [-8.006, 5.656, -7.237], [-4.804, 5.652, -7.229], [-1.595, 1.116, -7.225], [-1.599, 5.645, -7.216], [0.008, 0.018, -7.211], [-6.405, 4.553, -7.206], [0.006, 4.55, -7.203], [-3.203, 4.551, -7.197], [-4.804, 6.798, -5.613], [-6.407, 3.401, -5.615], [-4.805, 2.266, -5.609], [-3.202, 3.398, -5.61], [-8.007, 6.798, -5.615], [-6.405, 7.932, -5.617], [-1.598, 2.265, -5.611], [0.005, 3.398, -5.614], [-6.409, 4.532, -4.006], [-4.807, 5.665, -4.006], [-3.205, 4.532, -4.006], [-1.602, 5.665, -4.006], [-9.614, 4.532, -4.006], [-8.012, 5.665, -4.006], [0.0, 4.532, -4.006], [-1.602, 1.133, -4.006], [-4.807, 6.798, -2.403], [-6.409, 3.399, -2.403], [-4.807, 2.266, -2.403], [-3.205, 3.399, -2.403], [-8.012, 6.798, -2.403], [-6.409, 7.931, -2.403], [-1.602, 2.266, -2.403], [0.0, 3.399, -2.403], [-6.409, 4.532, -0.801], [-4.807, 5.665, -0.801], [-3.205, 4.532, -0.801], [-1.602, 5.665, -0.801], [-6.409, 9.064, -0.801], [-8.012, 5.665, -0.801], [0.0, 4.532, -0.801], [-1.602, 1.133, -0.801], [-4.807, 6.798, 0.801], [-6.409, 3.399, 0.801], [-4.807, 2.266, 0.801], [-3.205, 3.399, 0.801], [-8.012, 6.798, 0.801], [-6.409, 7.931, 0.801], [-1.602, 2.266, 0.801], [0.0, 3.399, 0.801], [-6.409, 4.532, 2.403], [-4.807, 5.665, 2.403], [-3.205, 4.532, 2.403], [-1.602, 5.665, 2.403], [-9.614, 4.532, 2.403], [-8.012, 5.665, 2.403], [0.0, 4.532, 2.403], [-1.602, 1.133, 2.403], [-4.807, 6.798, 4.006], [-6.409, 3.399, 4.006], [-4.807, 2.266, 4.006], [-3.205, 3.399, 4.006], [-8.012, 6.798, 4.006], [-6.409, 7.931, 4.006], [-1.602, 2.266, 4.006], [0.0, 3.399, 4.006], [-6.412, 4.53, 5.612], [-4.809, 5.662, 5.612], [-3.205, 4.531, 5.611], [-1.603, 5.664, 5.612], [-9.617, 4.528, 5.615], [-8.015, 5.663, 5.616], [-0.001, 4.528, 5.614], [-1.604, 1.13, 5.616], [-4.814, 6.813, 7.2], [-4.809, 2.285, 7.198], [-1.605, 2.278, 7.208], [1.595, 2.276, 7.212], [-6.415, 3.379, 7.222], [-3.205, 3.381, 7.224], [-6.418, 7.91, 7.23], [-0.005, 3.379, 7.23], [-3.204, 4.598, 8.714], [-6.418, 4.579, 8.726], [-0.008, 4.591, 8.727], [-0.014, 0.045, 8.737], [-4.814, 5.641, 8.772], [-1.603, 5.659, 8.778], [-8.023, 5.635, 8.792], [-1.609, 1.114, 8.792], [-3.186, 4.209, 10.927], [-6.454, 4.148, 10.937], [-0.032, 4.162, 10.944], [-6.481, 8.645, 10.95], [-4.852, 6.467, 10.992], [-1.592, 6.539, 10.992], [-1.643, 1.963, 11.025], [-8.093, 6.444, 11.035], [-1.707, 3.635, 13.407], [-4.54, 4.153, 13.422], [-0.124, 5.919, 13.446], [1.158, 3.218, 13.467], [-2.968, 6.444, 13.452], [-0.435, 0.946, 13.485], [-5.658, 7.237, 13.5], [-7.238, 4.956, 13.521], [-1.674, 5.385, 15.87], [-3.28, 3.13, 15.886], [-6.079, 3.686, 15.896], [-8.858, 4.319, 15.927], [1.148, 4.869, 15.882], [-4.473, 5.944, 15.893], [-7.25, 6.584, 15.936], [-0.456, 2.608, 15.899], [-4.843, 2.578, 18.318], [-3.229, 4.838, 18.342], [-6.011, 5.407, 18.359], [0.796, 1.452, 18.325], [-2.03, 2.011, 18.29], [-4.427, 7.682, 18.336], [2.388, 3.722, 18.323], [-0.427, 4.276, 18.301]]}, "structure_relaxed_in_r2scan": {"lattice_angstrom": [[3.205, 4.532, 0.0], [-9.614, 4.532, 0.0], [-1.406, 2.605, 33.999]], "species": ["Au", "Au", "Au", "Au", "Au", "Au", "Au", "Au", "Au", "Au", "Au", "Au", "Au", "Au", "Au", "Au", "P", "P", "P", "P", "B", "B", "B", "B", "P", "P", "P", "P", "B", "B", "B", "B", "B", "P", "B", "P", "B", "P", "B", "P", "B", "P", "B", "P", "B", "P", "B", "P", "B", "P", "B", "P", "B", "P", "B", "P", "B", "P", "B", "P", "B", "P", "B", "P", "B", "P", "B", "P", "B", "P", "B", "P", "B", "P", "B", "P", "B", "P", "B", "P", "B", "P", "B", "P", "B", "P", "B", "P", "B", "P", "B", "P", "B", "P", "B", "P", "B", "B", "B", "B", "P", "P", "P", "P", "B", "B", "B", "B", "P", "P", "P", "P", "Au", "Au", "Au", "Au", "Au", "Au", "Au", "Au", "Au", "Au", "Au", "Au", "Au", "Au", "Au", "Au", "Au", "Au", "Au", "Au", "Au", "Au", "Au", "Au", "Au", "Au", "Au", "Au", "Au", "Au", "Au", "Au"], "cartesian_positions_angstrom": [[-5.796, 7.315, -13.455], [1.013, 3.31, -13.462], [-7.418, 5.066, -13.426], [-2.967, 6.781, -13.391], [-0.59, 1.045, -13.416], [-4.602, 4.543, -13.374], [-1.778, 3.925, -13.385], [-3.36, 1.64, -13.35], [-6.412, 8.668, -11.0], [-0.028, 4.113, -10.985], [-6.407, 4.122, -10.984], [-3.228, 4.093, -10.957], [-8.014, 6.359, -10.924], [-4.795, 6.343, -10.919], [-1.634, 1.808, -10.887], [-1.631, 6.325, -10.877], [-6.41, 7.918, -8.754], [-0.006, 3.385, -8.737], [-6.41, 3.383, -8.737], [-3.209, 3.376, -8.718], [1.601, 2.334, -8.749], [-4.806, 6.861, -8.745], [-1.603, 2.329, -8.727], [-4.81, 2.327, -8.72], [-8.012, 5.665, -7.229], [-4.809, 5.663, -7.225], [-1.601, 1.125, -7.219], [-1.604, 5.656, -7.214], [0.004, 0.033, -7.198], [-6.409, 4.57, -7.193], [0.002, 4.566, -7.188], [-3.206, 4.568, -7.183], [-4.808, 6.804, -5.617], [-6.409, 3.404, -5.614], [-4.808, 2.271, -5.613], [-3.205, 3.401, -5.61], [-8.011, 6.804, -5.618], [-6.407, 7.936, -5.617], [-1.602, 2.27, -5.615], [0.002, 3.401, -5.612], [-6.409, 4.532, -4.006], [-4.807, 5.665, -4.006], [-3.205, 4.532, -4.006], [-1.602, 5.665, -4.006], [-9.614, 4.532, -4.006], [-8.012, 5.665, -4.006], [0.0, 4.532, -4.006], [-1.602, 1.133, -4.006], [-4.807, 6.798, -2.403], [-6.409, 3.399, -2.403], [-4.807, 2.266, -2.403], [-3.205, 3.399, -2.403], [-8.012, 6.798, -2.403], [-6.409, 7.931, -2.403], [-1.602, 2.266, -2.403], [0.0, 3.399, -2.403], [-6.409, 4.532, -0.801], [-4.807, 5.665, -0.801], [-3.205, 4.532, -0.801], [-1.602, 5.665, -0.801], [-6.409, 9.064, -0.801], [-8.012, 5.665, -0.801], [0.0, 4.532, -0.801], [-1.602, 1.133, -0.801], [-4.807, 6.798, 0.801], [-6.409, 3.399, 0.801], [-4.807, 2.266, 0.801], [-3.205, 3.399, 0.801], [-8.012, 6.798, 0.801], [-6.409, 7.931, 0.801], [-1.602, 2.266, 0.801], [0.0, 3.399, 0.801], [-6.409, 4.532, 2.403], [-4.807, 5.665, 2.403], [-3.205, 4.532, 2.403], [-1.602, 5.665, 2.403], [-9.614, 4.532, 2.403], [-8.012, 5.665, 2.403], [0.0, 4.532, 2.403], [-1.602, 1.133, 2.403], [-4.807, 6.798, 4.006], [-6.409, 3.399, 4.006], [-4.807, 2.266, 4.006], [-3.205, 3.399, 4.006], [-8.012, 6.798, 4.006], [-6.409, 7.931, 4.006], [-1.602, 2.266, 4.006], [0.0, 3.399, 4.006], [-6.413, 4.536, 5.618], [-4.809, 5.668, 5.616], [-3.206, 4.537, 5.615], [-1.603, 5.668, 5.611], [-9.617, 4.534, 5.622], [-8.014, 5.667, 5.619], [-0.002, 4.535, 5.619], [-1.603, 1.134, 5.617], [-4.811, 6.83, 7.196], [-4.808, 2.304, 7.184], [-1.603, 2.296, 7.198], [1.6, 2.291, 7.206], [-6.414, 3.393, 7.227], [-3.206, 3.392, 7.219], [-6.416, 7.923, 7.234], [-0.002, 3.39, 7.229], [-3.208, 4.597, 8.727], [-6.412, 4.589, 8.749], [-0.006, 4.593, 8.743], [-0.007, 0.054, 8.759], [-4.812, 5.644, 8.744], [-1.606, 5.647, 8.721], [-8.019, 5.64, 8.763], [-1.609, 1.114, 8.752], [-3.202, 4.078, 10.891], [-6.397, 4.063, 10.925], [-0.014, 4.072, 10.919], [-6.43, 8.575, 10.934], [-4.808, 6.376, 10.992], [-1.608, 6.378, 10.962], [-1.626, 1.849, 11.007], [-8.043, 6.354, 11.027], [-1.726, 3.672, 13.392], [-4.552, 4.207, 13.412], [-0.129, 5.938, 13.401], [1.13, 3.216, 13.451], [-2.976, 6.489, 13.404], [-0.454, 0.937, 13.46], [-5.688, 7.244, 13.48], [-7.26, 4.957, 13.499], [-1.684, 5.406, 15.811], [-3.281, 3.141, 15.822], [-6.089, 3.69, 15.836], [-8.871, 4.326, 15.862], [1.133, 4.884, 15.818], [-4.48, 5.951, 15.842], [-7.253, 6.586, 15.88], [-0.456, 2.614, 15.837], [-4.835, 2.577, 18.198], [-3.216, 4.835, 18.226], [-6.005, 5.394, 18.243], [0.8, 1.445, 18.21], [-2.025, 2.01, 18.173], [-4.422, 7.67, 18.222], [2.396, 3.713, 18.21], [-0.415, 4.27, 18.187]]}}, {"contact_face": "(111)", "contact_strains_percent": [4.0, -5.2], "area_angstrom2": 72.6, "formula": "Au60B60P60", "electron_barrier_eV": 1.15, "hole_barrier_eV": 0.8, "interface_energy_J_per_m2": 1.47, "k_mesh": [4, 4, 1], "largest_force_eV_per_angstrom": 0.083, "relaxation_settled": true, "thickest_mixed_layer_angstrom": 0.0, "contact_atoms": 60, "contact_atoms_over_3.6_angstrom_from_the_semiconductors": 40, "structure_from_the_learned_potential": {"lattice_angstrom": [[-6.409, 4.532, 0.0], [-3.205, -9.064, 0.0], [1.416, 2.092, 34.436]], "species": ["Au", "Au", "Au", "Au", "Au", "Au", "Au", "Au", "Au", "Au", "Au", "Au", "Au", "Au", "Au", "Au", "Au", "Au", "Au", "Au", "P", "P", "P", "P", "P", "B", "B", "B", "B", "B", "P", "P", "P", "P", "P", "B", "B", "B", "B", "B", "B", "P", "B", "P", "B", "P", "B", "P", "B", "P", "B", "P", "B", "P", "B", "P", "B", "P", "B", "P", "B", "P", "B", "P", "B", "P", "B", "P", "B", "P", "B", "P", "B", "P", "B", "P", "B", "P", "B", "P", "B", "P", "B", "P", "B", "P", "B", "P", "B", "P", "B", "P", "B", "P", "B", "P", "B", "P", "B", "P", "B", "P", "B", "P", "B", "P", "B", "P", "B", "P", "B", "P", "B", "P", "B", "P", "B", "P", "B", "P", "B", "B", "B", "B", "B", "P", "P", "P", "P", "P", "B", "B", "B", "B", "B", "P", "P", "P", "P", "P", "Au", "Au", "Au", "Au", "Au", "Au", "Au", "Au", "Au", "Au", "Au", "Au", "Au", "Au", "Au", "Au", "Au", "Au", "Au", "Au", "Au", "Au", "Au", "Au", "Au", "Au", "Au", "Au", "Au", "Au", "Au", "Au", "Au", "Au", "Au", "Au", "Au", "Au", "Au", "Au"], "cartesian_positions_angstrom": [[-6.476, -0.667, -13.634], [-2.943, -4.29, -13.592], [-8.717, -2.487, -13.578], [-3.6, -1.609, -13.546], [-7.102, 2.04, -13.563], [-5.172, -6.098, -13.536], [-4.191, 1.106, -13.523], [-5.871, -3.398, -13.504], [-8.087, -5.23, -13.492], [-1.347, 0.237, -13.472], [-6.398, -4.867, -11.072], [-3.196, -0.326, -11.05], [-6.412, 4.179, -11.043], [-3.189, -4.872, -10.971], [-6.416, -0.35, -10.966], [-4.795, -2.653, -10.957], [-4.792, -7.196, -10.939], [-1.597, -2.672, -10.933], [-4.81, 1.86, -10.922], [-8.013, -2.67, -10.907], [-6.406, -5.676, -8.805], [-3.199, -1.139, -8.796], [-6.405, 3.388, -8.786], [-3.202, -5.689, -8.759], [-6.403, -1.153, -8.754], [-4.796, -2.208, -8.736], [-4.808, -6.744, -8.731], [-1.601, -2.206, -8.731], [-4.806, 2.327, -8.729], [-8.005, -2.214, -8.714], [-4.801, -3.414, -7.232], [-4.802, 1.122, -7.226], [-1.6, 1.118, -7.228], [-1.6, -3.411, -7.226], [-8.006, -3.419, -7.221], [-6.403, -4.517, -7.214], [-3.201, -9.046, -7.206], [-3.201, 0.018, -7.208], [-3.2, -4.513, -7.197], [-6.404, 0.024, -7.195], [-4.804, -2.267, -5.614], [-6.405, -5.664, -5.618], [-4.803, 2.268, -5.612], [-6.406, -1.133, -5.61], [-1.601, -2.265, -5.612], [-3.202, -5.667, -5.611], [-4.805, -6.799, -5.613], [-3.203, -1.132, -5.616], [-8.008, -2.267, -5.61], [-6.408, 3.399, -5.615], [-3.205, 0.0, -4.006], [-4.807, -3.399, -4.006], [-6.409, -4.532, -4.006], [-4.807, 1.133, -4.006], [0.0, 0.0, -4.006], [-1.602, -3.399, -4.006], [-3.205, -4.532, -4.006], [-1.602, 1.133, -4.006], [-6.409, 0.0, -4.006], [-8.012, -3.399, -4.006], [-4.807, -6.798, -2.403], [-3.205, -1.133, -2.403], [-4.807, -2.266, -2.403], [-6.409, -5.665, -2.403], [-8.012, -2.266, -2.403], [-6.409, 3.399, -2.403], [-1.602, -2.266, -2.403], [-3.205, -5.665, -2.403], [-4.807, 2.266, -2.403], [-6.409, -1.133, -2.403], [-3.205, -4.532, -0.801], [-1.602, 1.133, -0.801], [-3.205, 0.0, -0.801], [-4.807, -3.399, -0.801], [-6.409, 0.0, -0.801], [-8.012, -3.399, -0.801], [0.0, 0.0, -0.801], [-1.602, -3.399, -0.801], [-6.409, -4.532, -0.801], [-4.807, 1.133, -0.801], [-1.602, -2.266, 0.801], [-3.205, -5.665, 0.801], [-4.807, -6.798, 0.801], [-3.205, -1.133, 0.801], [-4.807, 2.266, 0.801], [-6.409, -1.133, 0.801], [-8.012, -2.266, 0.801], [-6.409, 3.399, 0.801], [-4.807, -2.266, 0.801], [-6.409, -5.665, 0.801], [0.0, 0.0, 2.403], [-1.602, -3.399, 2.403], [-3.205, -4.532, 2.403], [-1.602, 1.133, 2.403], [-6.409, -4.532, 2.403], [-4.807, 1.133, 2.403], [-6.409, 0.0, 2.403], [-8.012, -3.399, 2.403], [-3.205, 0.0, 2.403], [-4.807, -3.399, 2.403], [-8.012, -2.266, 4.006], [-6.409, 3.399, 4.006], [-1.602, -2.266, 4.006], [-3.205, -5.665, 4.006], [-4.807, -2.266, 4.006], [-6.409, -5.665, 4.006], [-4.807, 2.266, 4.006], [-6.409, -1.133, 4.006], [-4.807, -6.798, 4.006], [-3.205, -1.133, 4.006], [-6.41, -0.004, 5.612], [-8.014, -3.401, 5.615], [-0.003, -0.001, 5.612], [-1.604, -3.403, 5.61], [-3.207, -0.003, 5.615], [-4.807, -3.401, 5.616], [-6.41, -4.533, 5.612], [-4.809, 1.131, 5.611], [-3.207, -4.536, 5.613], [-1.606, 1.132, 5.618], [-1.606, -2.25, 7.196], [-4.812, 2.285, 7.197], [-8.017, -2.252, 7.208], [-4.813, -6.786, 7.212], [-4.808, -2.256, 7.213], [-6.412, -1.158, 7.223], [-6.414, -5.682, 7.224], [-6.416, 3.383, 7.225], [-3.211, -5.686, 7.228], [-3.207, -1.151, 7.232], [-6.413, 0.046, 8.717], [-6.42, -4.478, 8.725], [-3.217, -9.009, 8.728], [-3.214, -4.483, 8.73], [-3.206, 0.053, 8.739], [-1.61, -3.429, 8.758], [-4.812, 1.108, 8.76], [-8.019, -3.418, 8.789], [-4.816, -3.421, 8.799], [-1.61, 1.122, 8.806], [-6.435, -0.41, 10.911], [-6.423, -4.948, 10.91], [-6.426, 4.119, 10.925], [-3.196, -4.93, 10.939], [-1.606, -2.605, 10.963], [-3.221, -0.392, 10.961], [-4.832, 1.914, 10.973], [-8.035, -2.634, 11.05], [-4.818, -2.61, 11.052], [-4.806, -7.131, 11.072], [-3.063, -6.618, 13.472], [-4.367, -1.199, 13.491], [-6.582, -3.016, 13.494], [-5.937, -5.759, 13.522], [-3.712, -3.904, 13.538], [-2.102, 0.588, 13.549], [-7.239, -0.284, 13.566], [-8.812, -4.82, 13.57], [-1.451, -2.095, 13.599], [-4.992, 1.524, 13.636], [-7.137, -4.562, 15.977], [-4.258, -5.472, 15.988], [-7.8, -1.852, 15.99], [-3.278, 1.785, 16.028], [-3.62, -8.178, 15.995], [-5.537, -0.037, 16.011], [-2.676, -0.932, 15.994], [-6.194, 2.698, 16.038], [-4.92, -2.756, 15.97], [-2.034, -3.664, 16.011], [-4.483, 2.966, 18.408], [-4.8, -7.011, 18.458], [-8.339, -3.383, 18.454], [-3.854, 0.222, 18.442], [-0.985, -0.669, 18.427], [-6.1, -1.589, 18.432], [-3.241, -2.489, 18.418], [-6.751, 1.135, 18.403], [-5.468, -4.295, 18.455], [-2.587, -5.204, 18.451]]}, "structure_relaxed_in_r2scan": {"lattice_angstrom": [[-6.409, 4.532, 0.0], [-3.205, -9.064, 0.0], [1.386, 2.002, 34.395]], "species": ["Au", "Au", "Au", "Au", "Au", "Au", "Au", "Au", "Au", "Au", "Au", "Au", "Au", "Au", "Au", "Au", "Au", "Au", "Au", "Au", "P", "P", "P", "P", "P", "B", "B", "B", "B", "B", "P", "P", "P", "P", "P", "B", "B", "B", "B", "B", "B", "P", "B", "P", "B", "P", "B", "P", "B", "P", "B", "P", "B", "P", "B", "P", "B", "P", "B", "P", "B", "P", "B", "P", "B", "P", "B", "P", "B", "P", "B", "P", "B", "P", "B", "P", "B", "P", "B", "P", "B", "P", "B", "P", "B", "P", "B", "P", "B", "P", "B", "P", "B", "P", "B", "P", "B", "P", "B", "P", "B", "P", "B", "P", "B", "P", "B", "P", "B", "P", "B", "P", "B", "P", "B", "P", "B", "P", "B", "P", "B", "B", "B", "B", "B", "P", "P", "P", "P", "P", "B", "B", "B", "B", "B", "P", "P", "P", "P", "P", "Au", "Au", "Au", "Au", "Au", "Au", "Au", "Au", "Au", "Au", "Au", "Au", "Au", "Au", "Au", "Au", "Au", "Au", "Au", "Au", "Au", "Au", "Au", "Au", "Au", "Au", "Au", "Au", "Au", "Au", "Au", "Au", "Au", "Au", "Au", "Au", "Au", "Au", "Au", "Au"], "cartesian_positions_angstrom": [[-6.483, -0.685, -13.63], [-2.938, -4.328, -13.582], [-8.723, -2.513, -13.561], [-3.595, -1.636, -13.519], [-7.099, 2.024, -13.541], [-5.187, -6.127, -13.513], [-4.211, 1.079, -13.523], [-5.866, -3.415, -13.486], [-8.082, -5.248, -13.462], [-1.349, 0.208, -13.449], [-6.375, -4.968, -11.056], [-3.189, -0.416, -11.023], [-6.384, 4.081, -11.027], [-3.178, -4.95, -10.964], [-6.409, -0.441, -10.955], [-4.789, -2.73, -10.918], [-4.749, -7.282, -10.908], [-1.594, -2.748, -10.906], [-4.8, 1.774, -10.893], [-7.986, -2.747, -10.884], [-6.407, -5.674, -8.769], [-3.202, -1.135, -8.752], [-6.407, 3.388, -8.752], [-3.202, -5.681, -8.725], [-6.403, -1.145, -8.713], [-4.803, -2.197, -8.74], [-4.808, -6.732, -8.738], [-1.606, -2.197, -8.738], [-4.809, 2.331, -8.736], [-8.008, -2.198, -8.72], [-4.804, -3.403, -7.231], [-4.805, 1.132, -7.224], [-1.603, 1.129, -7.228], [-1.602, -3.398, -7.225], [-8.01, -3.41, -7.225], [-6.41, -4.504, -7.2], [-3.209, -9.032, -7.193], [-3.208, 0.035, -7.191], [-3.206, -4.496, -7.184], [-6.411, 0.04, -7.178], [-4.809, -2.261, -5.616], [-6.408, -5.661, -5.614], [-4.808, 2.274, -5.614], [-6.409, -1.131, -5.606], [-1.605, -2.258, -5.613], [-3.204, -5.662, -5.609], [-4.808, -6.792, -5.615], [-3.205, -1.129, -5.612], [-8.013, -2.262, -5.614], [-6.409, 3.402, -5.612], [-3.205, 0.0, -4.006], [-4.807, -3.399, -4.006], [-6.409, -4.532, -4.006], [-4.807, 1.133, -4.006], [0.0, 0.0, -4.006], [-1.602, -3.399, -4.006], [-3.205, -4.532, -4.006], [-1.602, 1.133, -4.006], [-6.409, 0.0, -4.006], [-8.012, -3.399, -4.006], [-4.807, -6.798, -2.403], [-3.205, -1.133, -2.403], [-4.807, -2.266, -2.403], [-6.409, -5.665, -2.403], [-8.012, -2.266, -2.403], [-6.409, 3.399, -2.403], [-1.602, -2.266, -2.403], [-3.205, -5.665, -2.403], [-4.807, 2.266, -2.403], [-6.409, -1.133, -2.403], [-3.205, -4.532, -0.801], [-1.602, 1.133, -0.801], [-3.205, 0.0, -0.801], [-4.807, -3.399, -0.801], [-6.409, 0.0, -0.801], [-8.012, -3.399, -0.801], [0.0, 0.0, -0.801], [-1.602, -3.399, -0.801], [-6.409, -4.532, -0.801], [-4.807, 1.133, -0.801], [-1.602, -2.266, 0.801], [-3.205, -5.665, 0.801], [-4.807, -6.798, 0.801], [-3.205, -1.133, 0.801], [-4.807, 2.266, 0.801], [-6.409, -1.133, 0.801], [-8.012, -2.266, 0.801], [-6.409, 3.399, 0.801], [-4.807, -2.266, 0.801], [-6.409, -5.665, 0.801], [0.0, 0.0, 2.403], [-1.602, -3.399, 2.403], [-3.205, -4.532, 2.403], [-1.602, 1.133, 2.403], [-6.409, -4.532, 2.403], [-4.807, 1.133, 2.403], [-6.409, 0.0, 2.403], [-8.012, -3.399, 2.403], [-3.205, 0.0, 2.403], [-4.807, -3.399, 2.403], [-8.012, -2.266, 4.006], [-6.409, 3.399, 4.006], [-1.602, -2.266, 4.006], [-3.205, -5.665, 4.006], [-4.807, -2.266, 4.006], [-6.409, -5.665, 4.006], [-4.807, 2.266, 4.006], [-6.409, -1.133, 4.006], [-4.807, -6.798, 4.006], [-3.205, -1.133, 4.006], [-6.413, 0.003, 5.614], [-8.014, -3.397, 5.612], [-0.005, 0.007, 5.614], [-1.604, -3.398, 5.608], [-3.209, 0.005, 5.617], [-4.807, -3.396, 5.614], [-6.412, -4.525, 5.614], [-4.809, 1.134, 5.607], [-3.209, -4.527, 5.616], [-1.605, 1.136, 5.613], [-1.608, -2.231, 7.182], [-4.814, 2.304, 7.18], [-8.021, -2.235, 7.194], [-4.815, -6.765, 7.194], [-4.811, -2.238, 7.199], [-6.412, -1.146, 7.226], [-6.412, -5.668, 7.225], [-6.413, 3.398, 7.226], [-3.21, -5.672, 7.23], [-3.206, -1.138, 7.232], [-6.412, 0.064, 8.724], [-6.419, -4.468, 8.736], [-3.215, -8.997, 8.738], [-3.211, -4.466, 8.738], [-3.207, 0.067, 8.742], [-1.604, -3.417, 8.721], [-4.806, 1.118, 8.716], [-8.016, -3.41, 8.754], [-4.812, -3.411, 8.764], [-1.606, 1.129, 8.759], [-6.399, -0.481, 10.892], [-6.412, -5.031, 10.89], [-6.403, 4.046, 10.907], [-3.157, -5.012, 10.912], [-1.585, -2.68, 10.955], [-3.202, -0.472, 10.919], [-4.816, 1.817, 10.962], [-7.998, -2.716, 11.031], [-4.794, -2.707, 11.046], [-4.793, -7.225, 11.039], [-3.053, -6.604, 13.45], [-4.352, -1.162, 13.467], [-6.569, -2.985, 13.476], [-5.928, -5.732, 13.534], [-3.701, -3.878, 13.521], [-2.086, 0.615, 13.534], [-7.227, -0.256, 13.553], [-8.795, -4.784, 13.567], [-1.43, -2.08, 13.581], [-4.973, 1.564, 13.638], [-7.133, -4.554, 15.981], [-4.25, -5.464, 15.97], [-7.8, -1.843, 15.982], [-3.275, 1.79, 16.034], [-3.62, -8.176, 16.008], [-5.529, -0.034, 15.99], [-2.666, -0.928, 15.967], [-6.193, 2.706, 16.028], [-4.919, -2.75, 15.961], [-2.03, -3.66, 15.997], [-4.501, 2.931, 18.393], [-4.81, -7.05, 18.436], [-8.344, -3.418, 18.434], [-3.864, 0.187, 18.419], [-1.001, -0.71, 18.419], [-6.105, -1.621, 18.401], [-3.249, -2.524, 18.386], [-6.763, 1.094, 18.372], [-5.475, -4.333, 18.436], [-2.602, -5.242, 18.434]]}}, {"contact_face": "(110)", "contact_strains_percent": [-4.8, -4.8], "area_angstrom2": 43.6, "formula": "Au30B36P36", "electron_barrier_eV": 1.16, "hole_barrier_eV": 0.78, "interface_energy_J_per_m2": 1.67, "rough_electron_barriers_at_the_semiconductors_upper_and_lower_faces_from_the_field_in_its_middle_eV": [1.09, 1.23], "k_mesh": [6, 4, 1], "largest_force_eV_per_angstrom": 0.072, "relaxation_settled": true, "thickest_mixed_layer_angstrom": 0.0, "contact_atoms": 30, "contact_atoms_over_3.6_angstrom_from_the_semiconductors": 19, "structure_from_the_learned_potential": {"lattice_angstrom": [[3.205, 4.532, 0.0], [-6.409, 4.532, 0.0], [-2.48, 0.327, 32.387]], "species": ["Au", "Au", "Au", "Au", "Au", "Au", "Au", "Au", "Au", "Au", "Au", "P", "P", "B", "P", "B", "B", "P", "P", "B", "B", "P", "B", "B", "P", "B", "P", "B", "P", "B", "P", "B", "P", "B", "P", "B", "P", "B", "P", "B", "P", "B", "P", "B", "P", "B", "P", "B", "P", "B", "P", "B", "P", "B", "P", "B", "P", "B", "P", "B", "P", "B", "P", "B", "P", "B", "P", "B", "P", "B", "P", "B", "P", "P", "B", "B", "P", "B", "B", "B", "P", "P", "P", "Au", "Au", "Au", "Au", "Au", "Au", "Au", "Au", "Au", "Au", "Au", "Au", "Au", "Au", "Au", "Au", "Au", "Au", "Au"], "cartesian_positions_angstrom": [[-1.499, 6.38, -13.738], [-3.18, 4.238, -13.743], [1.478, 4.236, -13.621], [0.153, 1.894, -13.64], [-2.548, 8.547, -12.304], [-2.165, 2.086, -12.22], [-0.04, 4.074, -11.15], [-4.713, 6.491, -11.001], [-3.212, 4.264, -10.982], [-1.567, 6.364, -10.927], [-0.798, 0.745, -10.301], [-0.016, 3.372, -8.832], [-3.153, 3.327, -8.819], [-1.624, 6.912, -8.787], [-3.235, 8.033, -8.789], [1.622, 2.363, -8.752], [-1.547, 2.216, -8.734], [-1.614, 5.68, -7.266], [-4.79, 5.649, -7.253], [-0.01, 4.557, -7.241], [-3.184, 4.526, -7.239], [1.608, 5.644, -7.173], [0.009, 0.014, -7.15], [-1.598, 6.796, -5.618], [-3.202, 3.404, -5.619], [1.611, 2.267, -5.625], [-3.194, 7.926, -5.595], [-1.609, 2.268, -5.594], [-0.007, 3.402, -5.63], [-3.205, 4.532, -4.006], [-1.602, 5.665, -4.006], [0.0, 0.0, -4.006], [-4.807, 5.665, -4.006], [0.0, 4.532, -4.006], [-1.602, 1.133, -4.006], [-1.602, 6.798, -2.403], [-3.205, 3.399, -2.403], [1.602, 2.266, -2.403], [-3.205, 7.931, -2.403], [-1.602, 2.266, -2.403], [0.0, 3.399, -2.403], [-3.205, 4.532, -0.801], [-1.602, 5.665, -0.801], [0.0, 0.0, -0.801], [-4.807, 5.665, -0.801], [0.0, 4.532, -0.801], [-1.602, 1.133, -0.801], [-1.602, 6.798, 0.801], [-3.205, 3.399, 0.801], [1.602, 2.266, 0.801], [-3.205, 7.931, 0.801], [-1.602, 2.266, 0.801], [0.0, 3.399, 0.801], [-3.205, 4.532, 2.403], [-1.602, 5.665, 2.403], [0.0, 0.0, 2.403], [-4.807, 5.665, 2.403], [0.0, 4.532, 2.403], [-1.602, 1.133, 2.403], [-1.602, 6.798, 4.006], [-3.205, 3.399, 4.006], [1.602, 2.266, 4.006], [-3.205, 7.931, 4.006], [-1.602, 2.266, 4.006], [0.0, 3.399, 4.006], [-3.204, 4.524, 5.625], [-1.603, 5.663, 5.614], [0.0, 0.004, 5.606], [-4.802, 5.66, 5.599], [-0.009, 4.534, 5.595], [-1.613, 1.142, 5.636], [1.588, 2.273, 7.168], [-0.004, 3.392, 7.188], [-3.196, 7.894, 7.22], [-1.585, 6.78, 7.229], [-1.612, 2.287, 7.261], [-3.226, 3.406, 7.28], [0.0, 0.19, 8.55], [0.035, 4.503, 8.748], [-3.233, 4.632, 8.805], [-1.573, 5.614, 8.834], [-4.847, 5.762, 8.85], [1.583, 5.634, 8.913], [0.772, 3.085, 10.329], [-1.791, 6.795, 10.835], [-3.101, 4.144, 10.965], [-1.499, 1.683, 11.27], [-0.593, 4.581, 12.139], [-5.733, 4.508, 12.273], [-4.087, 6.714, 12.408], [-0.152, 2.291, 13.741], [-1.544, 6.728, 13.77], [-3.133, 4.419, 13.787], [1.551, 4.542, 13.857], [-5.635, 4.51, 15.422], [-2.432, 2.246, 15.447], [-4.071, 6.778, 15.46], [-0.826, 4.501, 15.457], [-1.622, 6.779, 17.006], [1.544, 4.525, 17.049], [-3.239, 4.494, 17.06], [-0.044, 2.274, 17.11]]}, "structure_relaxed_in_r2scan": {"lattice_angstrom": [[3.205, 4.532, 0.0], [-6.409, 4.532, 0.0], [-2.505, 0.328, 32.184]], "species": ["Au", "Au", "Au", "Au", "Au", "Au", "Au", "Au", "Au", "Au", "Au", "P", "P", "B", "P", "B", "B", "P", "P", "B", "B", "P", "B", "B", "P", "B", "P", "B", "P", "B", "P", "B", "P", "B", "P", "B", "P", "B", "P", "B", "P", "B", "P", "B", "P", "B", "P", "B", "P", "B", "P", "B", "P", "B", "P", "B", "P", "B", "P", "B", "P", "B", "P", "B", "P", "B", "P", "B", "P", "B", "P", "B", "P", "P", "B", "B", "P", "B", "B", "B", "P", "P", "P", "Au", "Au", "Au", "Au", "Au", "Au", "Au", "Au", "Au", "Au", "Au", "Au", "Au", "Au", "Au", "Au", "Au", "Au", "Au"], "cartesian_positions_angstrom": [[-1.5, 6.398, -13.724], [-3.14, 4.218, -13.699], [1.555, 4.168, -13.566], [0.109, 1.905, -13.561], [-2.485, 8.579, -12.252], [-2.261, 1.972, -12.21], [-0.122, 3.911, -11.164], [-4.596, 6.53, -10.998], [-3.19, 4.204, -10.944], [-1.568, 6.324, -10.888], [-0.808, 0.726, -10.314], [-0.026, 3.361, -8.806], [-3.164, 3.31, -8.789], [-1.637, 6.928, -8.771], [-3.242, 8.049, -8.762], [1.618, 2.382, -8.749], [-1.552, 2.209, -8.728], [-1.624, 5.68, -7.258], [-4.79, 5.654, -7.251], [-0.015, 4.57, -7.23], [-3.19, 4.534, -7.227], [1.604, 5.649, -7.16], [0.004, 0.036, -7.133], [-1.604, 6.798, -5.618], [-3.205, 3.403, -5.617], [1.608, 2.272, -5.628], [-3.195, 7.93, -5.593], [-1.613, 2.275, -5.591], [-0.007, 3.402, -5.631], [-3.205, 4.532, -4.006], [-1.602, 5.665, -4.006], [0.0, 0.0, -4.006], [-4.807, 5.665, -4.006], [0.0, 4.532, -4.006], [-1.602, 1.133, -4.006], [-1.602, 6.798, -2.403], [-3.205, 3.399, -2.403], [1.602, 2.266, -2.403], [-3.205, 7.931, -2.403], [-1.602, 2.266, -2.403], [0.0, 3.399, -2.403], [-3.205, 4.532, -0.801], [-1.602, 5.665, -0.801], [0.0, 0.0, -0.801], [-4.807, 5.665, -0.801], [0.0, 4.532, -0.801], [-1.602, 1.133, -0.801], [-1.602, 6.798, 0.801], [-3.205, 3.399, 0.801], [1.602, 2.266, 0.801], [-3.205, 7.931, 0.801], [-1.602, 2.266, 0.801], [0.0, 3.399, 0.801], [-3.205, 4.532, 2.403], [-1.602, 5.665, 2.403], [0.0, 0.0, 2.403], [-4.807, 5.665, 2.403], [0.0, 4.532, 2.403], [-1.602, 1.133, 2.403], [-1.602, 6.798, 4.006], [-3.205, 3.399, 4.006], [1.602, 2.266, 4.006], [-3.205, 7.931, 4.006], [-1.602, 2.266, 4.006], [0.0, 3.399, 4.006], [-3.206, 4.528, 5.628], [-1.6, 5.667, 5.618], [-0.001, 0.01, 5.607], [-4.801, 5.663, 5.602], [-0.009, 4.538, 5.6], [-1.611, 1.142, 5.638], [1.589, 2.288, 7.16], [-0.002, 3.399, 7.188], [-3.19, 7.898, 7.214], [-1.58, 6.792, 7.225], [-1.607, 2.299, 7.254], [-3.224, 3.412, 7.277], [0.005, 0.206, 8.538], [0.04, 4.507, 8.761], [-3.234, 4.644, 8.799], [-1.57, 5.602, 8.823], [-4.836, 5.78, 8.84], [1.584, 5.643, 8.893], [0.773, 3.067, 10.34], [-1.819, 6.776, 10.814], [-3.138, 4.144, 10.94], [-1.514, 1.585, 11.258], [-0.636, 4.546, 12.118], [-5.685, 4.49, 12.288], [-4.069, 6.718, 12.41], [-0.128, 2.268, 13.702], [-1.535, 6.732, 13.745], [-3.136, 4.447, 13.783], [1.557, 4.524, 13.806], [-5.636, 4.511, 15.394], [-2.42, 2.233, 15.363], [-4.059, 6.774, 15.423], [-0.82, 4.496, 15.376], [-1.601, 6.758, 16.911], [1.535, 4.527, 16.955], [-3.221, 4.478, 16.96], [-0.06, 2.262, 17.009]]}}], "run_times": ["structure search with the learned potential PET-MAD, 4 runs (102 to 180 atoms): 486 to 919 s each on 16 vCPUs (AMD EPYC).", "r²SCAN relaxation in our DFT code, 4 runs (102 to 180 atoms): 59 to 284 s each on 16 vCPUs (AMD EPYC, Intel Xeon).", "r²SCAN single point in our DFT code (180 atoms): 708 s on 16 vCPUs (AMD EPYC).", "r²SCAN single point in our DFT code, 3 runs (102 to 180 atoms): 101 to 230 s each on 16 vCPUs (AMD EPYC, Intel Xeon)."]}